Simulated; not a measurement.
{"formula": "Sc4GeBiSe2", "space_group": "P2/m", "property": "electric field gradients and quadrupole couplings", "method": {"name": "r²SCAN", "program": "dft", "known_error": "In our tests on 74 crystals, 83 quadrupole couplings of various elements lay typically 10% from the measured ones, and within 25% four times in five, though small ones can be far off."}, "notes": ["The gradients are for atoms at rest. Vzz is the tensor's principal value of largest size. A coupling is the size of eQVzz/h, for the isotope's tabulated quadrupole moment Q (Stone, IAEA, INDC(NDS)-0833, 2021, and for Bi arXiv:2503.19488). A site's number counts its element's sites in the structure's order. The gradients are calculated with harder PAW data than usual, which can change the gradients at elements other than Bi by about a tenth.", "Spin–orbit coupling is left out, which can move the gradients at and beside Bi. In our tests it moved some heavy elements' by next to nothing, and Bi's in Bi₂Se₃ by over half."], "caution": "Some of these results are doubtful; see the notes after them.", "values": {"sites": {"Sc1": {"Vzz_1e21_V_per_m2": -0.37, "asymmetry": 0.07, "isotope": "45Sc", "quadrupole_coupling_size_MHz": 1.97, "highest_NQR_line_MHz": 0.422}, "Sc2": {"Vzz_1e21_V_per_m2": 0.41, "asymmetry": 0.9, "isotope": "45Sc", "quadrupole_coupling_size_MHz": 2.19, "highest_NQR_line_MHz": 0.429}, "Ge": {"Vzz_1e21_V_per_m2": -0.39, "asymmetry": 0.81, "isotope": "73Ge", "quadrupole_coupling_size_MHz": 1.83, "highest_NQR_line_MHz": 0.289}, "Bi": {"Vzz_1e21_V_per_m2": -4.19, "asymmetry": 0.87, "Vzz_axis": "at 24° to its shortest bond (to Sc)", "isotope": "209Bi", "quadrupole_coupling_size_MHz": 42.7, "highest_NQR_line_MHz": 6.66}, "Se1": {"Vzz_1e21_V_per_m2": 1.82, "asymmetry": 0.64}, "Se2": {"Vzz_1e21_V_per_m2": 2.98, "asymmetry": 0.66}}}, "structure": {"cell": {"a": 6.895, "b": 3.966, "c": 6.923, "beta": 109.26}, "sites": [["Sc", "2m", 0.2539, 0, 0.7703], ["Sc", "2n", 0.2429, 0.5, 0.2322], ["Ge", "1a", 0, 0, 0], ["Bi", "1f", 0, 0.5, 0.5], ["Se", "1e", 0.5, 0.5, 0], ["Se", "1g", 0.5, 0, 0.5]], "relaxed_in": "r²SCAN", "starting_structure": "a calculated one from the Alexandria database"}, "ground_state": {"method": "r²SCAN", "program": "dft", "energy_above_hull_meV_per_atom": 62, "magnetic_order": "none"}, "notes_on_the_results": {"notes": ["By Löwdin's projections, Bi's p orbital along the axis of Vzz holds 1.36 electrons, and the two across it 1.33 each on average. These counts move charge from anions to cations, so they compare only between sites with like neighbours, and to about 0.03 electron. In our tests an imbalance of under 0.2 electron followed the gradient poorly.", "At Sc1, Sc2, Ge, Se1 and Se2, a coarser mesh of k-points may change the gradient by up to a quarter, or by 0.04 × 10²¹ V/m² where it is small.", "Where the asymmetry is near 1, Vzz's sign and axis say little."]}, "run_times": {"this_property": ["r²SCAN single point with electric field gradients, 2 runs (8 atoms, 800 eV cutoff): 53 s (1,008 k-points) and 1.9 min (2,304 k-points) on 16 vCPUs (AMD EPYC).", "r²SCAN single point (8 atoms, 490 k-points): 18 s on 16 vCPUs (AMD EPYC).", "Together these used 49 vCPU-minutes."]}}